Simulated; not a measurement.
{"conductor": "NiSi (MnP type)", "space_group": "Pnma", "boundary": "(011) twin boundary", "disorientation_deg": 62, "guest": "S in place of Si", "series": ["The resistance that guests add to the (011) twin boundary of NiSi (MnP type)", "The resistance that S adds to conductors' grain boundaries"], "method": "Landauer transmission at zero bias between two semi-infinite perfect crystals, from plane-wave PAW DFT in our DFT code, in r²SCAN, PBEsol and LAK (the meta-GGA of Lebeda, Aschebrock and Kümmel), all on one structure. The junction's potential comes from a slab of 140 atoms, with about 15 Å or more of each crystal, k-points that span 38 Å or more, a Gaussian smearing of 0.1 eV and no search for lower electronic states. Each crystal's potential comes from a bulk run of its own. The plane waves fade out smoothly around 480 eV in r²SCAN, 360 eV in PBEsol and 570 eV in LAK. The conductance per area, G, is averaged over the electrons' energies at 300 K, with the atoms at rest, and is summed over 968 inequivalent k-points in r²SCAN, which the program refined. With G₁ and G₂ the perfect crystals' ballistic conductances, the specific resistance is 1/G − (1/G₁ + 1/G₂)/2, a formula that takes the arriving electrons' directions to be randomised. 1 fΩ m² is 10⁻¹⁵ Ω m². Those sizes and methods are of the cell with 3.01 guests per nm². The clean boundary has the same cutoffs, in its own repeat.", "structure_found_by": "The clean boundary is flat, ordered and at 0 K. 854 trials on interatomic potentials, ranked by the learned potential PET-MAD, proposed its forms, at the crystal's own composition. r²SCAN relaxed the best in a periodic bicrystal, whose boundaries are about 14 Å apart, and this is the lowest that ended soundly, or the simplest that ties with it. It was then set between two perfect crystals at r²SCAN's lattice, which were held at the offset of that bicrystal's grains, and r²SCAN relaxed the 20 Å between them again, in a slab with about 7 Å or more of each. At 1.51 guests per nm², a learned potential proposed the guest's sites, r²SCAN relaxed 2 of them, and the lowest sound one was taken. Each denser cell starts from that site in a smaller repeat, with no new search, so it needn't be the lowest form at its coverage, and whether it would form wasn't calculated. Every cell was relaxed as a bicrystal with guests at one of its two boundaries, whose grains could part and slide, and then between perfect crystals as the clean one was. The guests are an ordered array, and not a random one. The dilute guest had no moment over 0.1 μB, so no cell has spin.", "tests": "On 15 ordered grain boundaries in 11 conductors, 25 Å of each crystal in the slab changed the resistance by at most 0.5%. Relaxing a region about 10 Å thicker around each of those boundaries changed its resistance by at most 2%. As a second code, SIESTA with TBtrans repeated 200 of our smaller ordered boundaries in PBEsol, on the same structures and by the same formula. Of those, 95 had a guest, and 183 were drawn at random. It gave no result on 2 more. Our DFT code's whole resistance differed from SIESTA's by a median 1.3%, and by at most 20%. In seven null tests, in which the guest was the host's own atom in a shaken supercell, the resistance came within 1.5% of the clean boundary's, and our margin for a real change is twice that. Without the refined run, what the guests add in the main method moved by a median 0.2% of the clean boundary's resistance, and by at most 3%, in 51 cells of 19 cases. A null test at copper's coherent twin was then 3.6% off, so without that run the margin is 7% at a boundary that reflects under a tenth.", "lab_check": "We found no usable measurement of what a known amount of an impurity adds to a boundary's resistance. On elemental metals' clean boundaries this method missed its lab check, as in earlier studies, since real polycrystals resisted up to several times as much.", "the_dilute_site": {"about": "In r²SCAN, PBEsol and RPBE, on r²SCAN's structures, scaled to each method's lattice, at a fixed length and at 0 K. A negative energy favours the boundary over the guest's lowest such site in the bulk. In 20 tests, twice the area moved such an energy by about 0.04 eV on average (3 to 6% of the mean size), and by 0.2 eV at most. The lab check above isn't of these energies.", "sort": "in place of Si", "distance_from_the_boundary's_plane_A": 2.07, "segregation_energy_eV": {"r²SCAN": -0.22, "PBEsol": -0.19, "RPBE": -0.18}}, "by_coverage": [{"guests_per_nm2": 1.51, "guests'_spacing_along_their_rows_and_between_those_A": [8.3, 8.0], "doubts": ["Some of these results are doubtful; see the notes after them."], "results": {"r²SCAN": {"specific_resistance_fOhm_m2": 1.81, "conductance_per_fOhm_m2": 0.2787, "perfect_crystal's_ballistic_conductance_per_fOhm_m2": 0.563, "percent_of_channels_reflected": 50.5, "program's_estimate_of_the_k_sum's_error_in_the_conductance_percent": 0.7}, "PBEsol": {"specific_resistance_fOhm_m2": 1.74, "conductance_per_fOhm_m2": 0.2861, "perfect_crystal's_ballistic_conductance_per_fOhm_m2": 0.57, "percent_of_channels_reflected": 49.8, "program's_estimate_of_the_k_sum's_error_in_the_conductance_percent": 0.8}, "LAK": {"specific_resistance_fOhm_m2": 1.87, "conductance_per_fOhm_m2": 0.2735, "perfect_crystal's_ballistic_conductance_per_fOhm_m2": 0.56, "percent_of_channels_reflected": 51.1, "program's_estimate_of_the_k_sum's_error_in_the_conductance_percent": 0.7}}, "clean_boundary's_specific_resistance_fOhm_m2": {"r²SCAN": 1.84, "PBEsol": 1.78, "LAK": 1.89}, "added_resistance_fOhm_m2": {"r²SCAN": -0.02, "PBEsol": -0.04, "LAK": -0.02}, "added_as_percent_of_the_clean": {"r²SCAN": -1, "PBEsol": -2, "LAK": -1}, "agreement": "The change is within our margin of 3% in every method.", "in_r²SCAN": {"guest's_neighbours_within_1.25_times_its_shortest_bonds_A": {"Ni": [2.21, 2.22, 2.28, 2.28, 2.32], "Si": [2.63, 2.72]}, "widening_over_the_clean_boundary_A": 0.05, "grains'_slide_from_the_start_A": 0.02, "largest_change_in_a_distance_under_3.5_A_from_the_start_A": 0.02, "guest's_Bader_charge_e": -0.66}, "notes_on_the_results": {"doubts": ["In r²SCAN and PBEsol and LAK this cell or the clean one lacks the second, refined self-consistent run, so their difference is less sure."]}}, {"guests_per_nm2": 3.01, "guests'_spacing_along_their_rows_and_between_those_A": [5.1, 6.5], "doubts": ["Some of these results are doubtful; see the notes after them."], "results": {"r²SCAN": {"specific_resistance_fOhm_m2": 2.07, "conductance_per_fOhm_m2": 0.2597, "perfect_crystal's_ballistic_conductance_per_fOhm_m2": 0.563, "percent_of_channels_reflected": 53.9, "program's_estimate_of_the_k_sum's_error_in_the_conductance_percent": 0.6}, "PBEsol": {"specific_resistance_fOhm_m2": 1.96, "conductance_per_fOhm_m2": 0.2694, "perfect_crystal's_ballistic_conductance_per_fOhm_m2": 0.57, "percent_of_channels_reflected": 52.7, "program's_estimate_of_the_k_sum's_error_in_the_conductance_percent": 0.7}, "LAK": {"specific_resistance_fOhm_m2": 2.16, "conductance_per_fOhm_m2": 0.2535, "perfect_crystal's_ballistic_conductance_per_fOhm_m2": 0.56, "percent_of_channels_reflected": 54.7, "program's_estimate_of_the_k_sum's_error_in_the_conductance_percent": 0.7}}, "clean_boundary's_specific_resistance_fOhm_m2": {"r²SCAN": 1.84, "PBEsol": 1.78, "LAK": 1.89}, "added_resistance_fOhm_m2": {"r²SCAN": 0.24, "PBEsol": 0.18, "LAK": 0.27}, "added_as_percent_of_the_clean": {"r²SCAN": 13, "PBEsol": 10, "LAK": 14}, "agreement": "All 3 methods with a value have it raise the resistance, by 10% to 14%.", "in_r²SCAN": {"guest's_neighbours_within_1.25_times_its_shortest_bonds_A": {"Ni": [2.21, 2.22, 2.28, 2.3, 2.3], "Si": [2.63, 2.72]}, "widening_over_the_clean_boundary_A": 0.09, "grains'_slide_from_the_start_A": 0.08, "largest_change_in_a_distance_under_3.5_A_from_the_start_A": 0.14, "guest's_Bader_charge_e": -0.67}, "notes_on_the_results": {"doubts": ["In r²SCAN and PBEsol and LAK this cell or the clean one lacks the second, refined self-consistent run, so their difference is less sure."]}}], "the_boundary": {"about": "In r²SCAN, for the clean boundary in the periodic bicrystal. A bond joins unlike atoms within 2.94 Å. An atom is disturbed if its neighbours lie, as a root mean square, over a tenth of the shortest bond from their places in either grain.", "lattice_constants_A": [5.111, 3.345, 5.569], "energy_J_m2": 0.279, "excess_volume_A3_per_A2": 0.04, "repeat's_area_A2": 33.2, "the_boundary's_plane_is": "a glide plane", "disturbed_atoms_per_nm2": 12.0, "net_bonds_missing_per_nm2": 0.0, "shortest_distances_A": {"bicrystal": {"Ni–Ni": 2.6, "Ni–Si": 2.22, "Si–Si": 2.59}, "bulk": {"Ni–Ni": 2.64, "Ni–Si": 2.26, "Si–Si": 2.65}}}, "structure_at_3.01_guests_per_nm2": {"guest's_place_among_the_atoms_between_counted_from_0": 22, "repeat_in_the_plane_A": [[5.111, 0.0, 0.0], [0.0, 6.4961, 0.0]], "lower_crystal": {"fills_the_heights_below_A": 4.319, "vectors_A": [[5.111, 0.0, 0.0], [0.0, 6.4961, 0.0], [0.0, 1.7221, 2.8673]], "atoms_A": [["Ni", 3.875, 1.161, 8.445], ["Ni", 6.352, 4.409, 8.445], ["Ni", 8.908, 3.826, 8.795], ["Ni", 6.431, 0.578, 8.795], ["Si", 4.75, 4.052, 6.709], ["Si", 5.478, 2.526, 9.576], ["Si", 8.033, 0.935, 10.532], ["Si", 7.305, 2.461, 7.664]]}, "atoms_between_A": [["Si", 2.924, 3.973, 4.799], ["Si", 2.194, 0.727, 4.797], ["Ni", 3.874, 5.921, 5.579], ["Ni", 1.242, 2.674, 5.581], ["Ni", 3.796, 2.091, 5.925], ["Ni", 1.319, 5.335, 5.925], ["Si", 0.366, 0.79, 6.705], ["Si", 4.751, 4.037, 6.715], ["Si", 2.921, 5.693, 7.661], ["Si", 2.194, 2.456, 7.667], ["Ni", 3.869, 1.156, 8.442], ["Ni", 1.242, 4.393, 8.467], ["Ni", 1.328, 0.559, 8.79], ["Ni", 3.81, 3.814, 8.804], ["Si", 4.735, 5.794, 9.553], ["Si", 0.371, 2.49, 9.587], ["Si", 2.226, 4.16, 10.516], ["Si", 2.897, 0.938, 10.55], ["Ni", 1.258, 6.088, 11.334], ["Ni", 3.872, 2.852, 11.366], ["Ni", 3.782, 5.555, 11.657], ["Ni", 1.344, 2.3, 11.71], ["S", 0.319, 4.241, 12.331], ["Si", 4.795, 0.979, 12.472], ["Si", 2.206, 5.834, 13.47], ["Si", 2.937, 2.538, 13.513], ["Ni", 1.194, 3.892, 14.344], ["Ni", 1.234, 1.226, 14.381], ["Ni", 3.808, 0.579, 14.462], ["Ni", 3.713, 4.453, 14.613], ["Si", 0.35, 5.801, 15.391], ["Si", 4.71, 2.536, 15.401], ["Si", 2.145, 4.211, 16.37], ["Si", 2.77, 0.991, 16.394], ["Ni", 3.805, 5.558, 17.121], ["Ni", 1.148, 2.284, 17.193], ["Ni", 3.72, 2.875, 17.485], ["Ni", 1.24, 6.1, 17.511], ["Si", 0.274, 4.176, 18.28], ["Si", 4.667, 0.924, 18.282], ["Si", 2.854, 5.773, 19.225], ["Si", 2.134, 2.526, 19.25], ["Ni", 1.168, 0.577, 20.015], ["Ni", 3.804, 3.829, 20.019], ["Ni", 1.247, 4.409, 20.368], ["Ni", 3.723, 1.151, 20.383], ["Si", 4.678, 5.705, 21.15], ["Si", 0.288, 2.46, 21.149], ["Si", 2.118, 0.805, 22.105], ["Si", 2.85, 4.052, 22.105], ["Ni", 1.169, 5.355, 22.89], ["Ni", 3.8, 2.102, 22.895], ["Ni", 1.245, 2.691, 23.23], ["Ni", 3.724, 5.937, 23.234], ["Si", 0.295, 0.743, 24.016], ["Si", 4.676, 3.99, 24.016]], "upper_crystal": {"fills_the_heights_above_A": 24.495, "vectors_A": [[-5.111, 0.0, 0.0], [0.0, -6.4961, 0.0], [0.0, -1.7221, 2.8673]], "atoms_A": [["Ni", 6.277, 5.369, 22.886], ["Ni", 3.8, 2.121, 22.886], ["Ni", 1.245, 2.704, 23.237], ["Ni", 3.722, 5.952, 23.237], ["Si", 5.403, 2.478, 21.15], ["Si", 4.675, 4.004, 24.017], ["Si", 2.12, 5.595, 24.973], ["Si", 2.847, 4.069, 22.106]]}}, "run_times": ["r²SCAN relaxation between two leads, in our DFT code (96 atoms): 15 s on one H200.", "r²SCAN relaxation of a bicrystal and its third vector, in our DFT code, 4 runs (80 to 160 atoms): 22 to 315 s each on 32 vCPUs (AMD EPYC, Intel Xeon).", "r²SCAN relaxation between two leads, in our DFT code, 2 runs (96 to 192 atoms): 168 to 571 s each on 32 vCPUs (AMD EPYC 9755).", "r²SCAN transmission in our DFT code, 3 runs (140 to 280 atoms): 1,315 to 4,125 s each on 32 vCPUs (AMD EPYC, Intel Xeon).", "PBEsol transmission in our DFT code, 3 runs (140 to 280 atoms): 1,301 to 12,064 s each on 32 vCPUs (AMD EPYC, AMD EPYC 9755, Intel Xeon).", "LAK transmission in our DFT code, in which at least one calculation stopped for want of memory (280 atoms): 567 s on 32 vCPUs (Intel Xeon).", "LAK transmission in our DFT code, 2 runs (140 to 280 atoms): 76 to 339 s each on one H100.", "LAK transmission in our DFT code (140 atoms): 1,778 s on 32 vCPUs (Intel Xeon)."]}